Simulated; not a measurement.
{"formula": "MgNi2Bi4", "space_group": "Cmcm", "property": "surface energy and work function", "of": {"face": "(0 1 1)", "termination": "MgBi (out of MgBi2), with Bi (out of MgBi2) at 0.88 Å and Ni at 1.73 Å beneath it as cut"}, "method": {"name": "r²SCAN+rVV10 on a slab", "program": "dft", "known_error": "In our r²SCAN tests, work functions were 0.2 eV too low on average and up to 0.7 (37 faces of 16 crystals), and five elements' mean surface energies within 21% of measurement; compounds' are untested."}, "notes": ["The slab has no spin, so any moment that Ni would take up at the face is left out.", "The surface stress is rough: in our test on one face of a metal, it went from 0.8 to 1.9 N/m with the mesh and the thickness.", "Layers, chains or molecules can stay where the learned potential left them, with forces under the limit, so the outer atoms' moves are unsure.", "The cut isn't flat, but goes round some atoms.", "The cut breaks 10.9 Mg–Bi (3.20 Å) and 2.7 Mg–Ni (2.55 Å) bonds per nm², for the two new faces together.", "The slab is bare and stoichiometric. A learned potential (PET-OMat) chose its cut and starting positions, from which r²SCAN+rVV10 relaxed it. A reconstruction may have been missed, and no other thickness was tried.", "The values leave out spin–orbit coupling."], "caution": "Some of these results are doubtful; see the notes after them.", "values": {"surface_energy_J_per_m2": 0.61, "work_function_eV": 3.86, "tensile_surface_stress_averaged_over_directions_N_per_m": 0.1, "outer_atoms_move_out_from_slab_middle_A": {"Bi": -0.22, "Mg": -0.96}}, "structure": {"cell": {"a": 3.997, "b": 13.25, "c": 12.659}, "sites": [["Mg", "4c", 0, 0.2032, 0.25], ["Ni", "4c", 0, 0.0106, 0.25], ["Ni", "4c", 0, 0.3957, 0.25], ["Bi", "8f", 0, 0.1581, 0.6191], ["Bi", "8f", 0, 0.4358, 0.6173]], "relaxed_in": "r²SCAN+rVV10", "starting_structure": "a calculated one from the Open Quantum Materials Database", "slab": {"atoms": 42, "thickness_A": 13.7, "surface_cell": {"a": 4.0, "b": 18.32, "gamma": 90.0}}}, "ground_state": {"method": "r²SCAN+rVV10", "program": "dft", "energy_above_hull_meV_per_atom": 0, "magnetic_order": "none"}, "notes_on_the_results": {"notes": ["Relaxing moves Mg atoms by up to 1.4 Å, so the values are of a face that has rearranged, and may no longer end as it was cut."]}, "run_times": {"this_property": ["The learned potential PET-OMat, first guess at the structure, which DFT may not use (14 atoms): 9 s on 4 vCPUs (Intel Xeon).", "The learned potential PET-OMat, screening and relaxations of candidate slabs, 4 runs: from 72 s (at most 112 atoms, 1 face) to 3.5 min (at most 132 atoms, 1 face) on 16 vCPUs (Intel Xeon), summing to 9.3 min.", "r²SCAN+rVV10 relaxation in a fixed cell, 4 runs (cell with vacuum): from 38 s (14 atoms, 60 k-points, 6 steps) to 5.2 min (42 atoms, 20 k-points, 13 steps) on 16 vCPUs, summing to 10 min.", "r²SCAN+rVV10 single point, 7 runs: from 36 s (14 atoms, 112 k-points, cell with vacuum) to 3.4 min (42 atoms, 42 k-points, cell with vacuum) on 16 vCPUs (Intel Xeon), summing to 13 min.", "Together these used 8.8 vCPU-hours.", "These runs were for 4 cuts of its faces together."]}}